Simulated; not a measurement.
{"formula": "BaGdAuS3", "space_group": "Cmcm", "property": "Bader charges", "method": {"name": "r²SCAN, with Bader's analysis of the density", "program": "our DFT code", "known_error": "In our tests on over 100 crystals, our DFT code's and VASP's mean charges of an element differed by 0.01 e in the median, and by about 0.3 e at most, in perchlorates, where our DFT code's match a calculation with all the electrons."}, "notes": ["Sites are numbered by element in the order of the structure's list, and are given only where an element's atoms differ by 0.05 e or more.", "A Bader charge is not an oxidation state: in a salt it's usually smaller, and in an alloy it also counts how the atoms share the space.", "Our own script averages the atoms' charges, and gives any maximum of the density on a bond between two like atoms of a non-metal or metalloid to those atoms.", "The values leave out spin–orbit coupling.", "The remaining notes are on the crystal's structure and ground state.", "The gap in r²SCAN is typically 20 to 30% too narrow, by our tests.", "r²SCAN can choose the wrong magnetic order, or give one to a crystal that really has none."], "values": {"mean_charges_e": {"Ba": 1.5, "Gd": 1.92, "Au": -0.08, "S": -1.11}, "charges_of_unlike_sites_e": {"S1": -1.07, "S2": -1.13}, "mean_basin_volumes_Å3": {"Ba": 26.1, "Gd": 16.4, "Au": 22.2, "S": 27.6}}, "structure": {"cell": {"a": 4.125, "b": 13.744, "c": 10.401}, "sites": [["Ba", "4c", 0, 0.2537, 0.25], ["Gd", "4a", 0, 0, 0], ["Au", "4c", 0, 0.5381, 0.25], ["S", "4c", 0, 0.9239, 0.25], ["S", "8f", 0, 0.3642, 0.5511]], "relaxed_in": "r²SCAN", "starting_structure": "a calculated one from the Alexandria database"}, "ground_state": {"method": "r²SCAN", "program": "our DFT code", "energy_above_hull_meV_per_atom": 59, "magnetic_order": "antiferromagnetic"}, "run_times": {"this_property": ["Our DFT code, r²SCAN single point with Bader charges (24 atoms, 72 k-points, spin-polarised): 90 s on 16 vCPUs (Intel Xeon)."]}}